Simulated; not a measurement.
{"formula": "Pt5InSi", "space_group": "P4/mmm", "property": "vacancy", "of": {"defect": "In vacancy", "ends_as": "Pt on In's site beside a vacancy of Pt", "charge": 0}, "method": {"name": "r²SCAN supercell, relaxed in a fixed cell", "program": "dft", "known_error": "In 25 pure metals the vacancy's energy was 0.3 eV from the measured one on average and up to 1.1 eV off; no alloy or metallic compound was checked, and of magnetic compounds only two oxides, whose O vacancies were 0.3 and 0.9 eV too high."}, "notes": ["It is in a supercell of 56 atoms that repeats every 10.6 Å.", "In the compound the chemical potential of In is at most its element's, and wherever it is lower, the vacancy costs less by as much.", "The values leave out spin–orbit coupling."], "caution": "Some of these results are doubtful; see the notes after them.", "structure": {"cell": {"a": 3.96, "c": 7.093}, "sites": [["Pt", "1a", 0, 0, 0], ["Pt", "4i", 0, 0.5, 0.2969], ["In", "1c", 0.5, 0.5, 0], ["Si", "1b", 0, 0, 0.5]], "relaxed_in": "r²SCAN", "starting_structure": "a calculated one from the Materials Project"}, "values": {"formation_energy_with_its_atom_put_in_its_element_eV": 2.72, "the_same_with_no_atom_moved_eV": 3.47, "element_as": "tetragonal In (space group I4/mmm)", "change_of_net_moment_muB": 0.0}, "ground_state": {"method": "r²SCAN", "program": "dft", "energy_above_hull_meV_per_atom": 0, "magnetic_order": "none"}, "notes_on_the_results": {"notes": ["The energy with no atom moved is rough, since it adds the gain by relaxing as found on the relaxation's coarser k-points.", "Relaxing moves the nearest atoms: 12 Pt by between 2.72 Å inwards and 0.03 Å outwards. One Pt atom moves into the empty site and leaves its own, so the defect is an antisite beside a vacancy of Pt. The distances that shorten by 0.4 Å or more, to under 3.6 Å, are 2 Pt–Pt from 3.96 to 2.79 Å, 4 Pt–Pt from 4.90 to 2.87 Å and 1 Pt–Pt from 5.60 to 2.91 Å.", "The final run's finer k-points raised the vacancy's energy by 0.13 eV, which is included. A learned potential (PET-OMat) gave DFT its first guess. It also pushed the atoms around this vacancy to look for other minima, and the lowest that it reached in that way led DFT to the form that counts. Such a search can miss a still lower one. Also relaxed: the same site from its first guess, 0.59 eV higher (its largest move is Pt's 0.12 Å). That comparison is only on the relaxation's coarser k-points."]}, "run_times": {"this_property": ["The learned potential PET-OMat, relaxations of a supercell with a vacancy (55 atoms, 1 defect position): 37 s on 16 vCPUs (AMD EPYC).", "r²SCAN relaxation in a fixed cell, 3 runs (16 k-points, 4 steps): from 17 s to 30 s (both of those: 55 atoms) on 16 vCPUs (AMD EPYC), summing to 75 s.", "r²SCAN single point, 5 runs (55 atoms): from 26 s (16 k-points, spin-polarised) to 2.2 min (192 k-points) on 16 vCPUs (AMD EPYC), summing to 4.4 min.", "r²SCAN single point (55 atoms, 16 k-points): 37 s on 4 vCPUs (AMD EPYC).", "r²SCAN single point, 2 runs (7 atoms): 4 s (128 k-points) and 12 s (1,536 k-points) on 4 vCPUs (AMD EPYC).", "Together these used 1.7 vCPU-hours.", "Its runs, timed or not, include those on the perfect crystal, but not any shared ones behind its element's energy."]}}